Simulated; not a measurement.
{"formula": "CaCeO2Te", "space_group": "I4mm", "property": "electric field gradients and quadrupole couplings", "method": {"name": "r²SCAN", "program": "dft", "known_error": "In our tests on 74 crystals, 83 quadrupole couplings of various elements lay typically 10% from the measured ones, and within 25% four times in five, though small ones can be far off."}, "notes": ["The gradients are for atoms at rest. Vzz is the tensor's principal value of largest size. A coupling is the size of eQVzz/h, for the isotope's tabulated quadrupole moment Q (Stone, IAEA, INDC(NDS)-0833, 2021).", "Spin–orbit coupling is left out, which can move the gradients at and beside Ce and Te. In our tests it moved some heavy elements' by next to nothing, and Bi's in Bi₂Se₃ by over half.", "The remaining notes are on the crystal's structure and ground state.", "With spin–orbit coupling a gap in r²SCAN is usually too narrow, so it needn't be nearer the real one than the gap without."], "values": {"sites": {"Ca": {"Vzz_1e21_V_per_m2": 1.94, "asymmetry": 0.0, "isotope": "43Ca", "quadrupole_coupling_size_MHz": 1.91, "highest_NQR_line_MHz": 0.41}, "Ce": {"Vzz_1e21_V_per_m2": null}, "O": {"Vzz_1e21_V_per_m2": -1.5, "asymmetry": 0.12, "Vzz_axis": "at right angles to c", "isotope": "17O", "quadrupole_coupling_size_MHz": 0.928, "highest_NQR_line_MHz": 0.277}, "Te": {"Vzz_1e21_V_per_m2": -6.13, "asymmetry": 0.0}}}, "structure": {"cell": {"a": 3.974, "c": 12.633}, "sites": [["Ca", "2a", 0, 0, 0], ["Ce", "2a", 0, 0, 0.3263], ["O", "4b", 0, 0.5, 0.4049], ["Te", "2a", 0, 0, 0.6653]], "relaxed_in": "r²SCAN", "starting_structure": "a calculated one from the Alexandria database"}, "ground_state": {"method": "r²SCAN", "program": "dft", "energy_above_hull_meV_per_atom": 24, "magnetic_order": "none"}, "notes_on_the_results": {"notes": ["In 10²¹ V/m², Vzz comes out as +18.3 (asymmetry 0.00) at Ce. That isn't given as a value, since the f shell may be partly filled, and this calculation can't be relied on for which of its orbitals are filled.", "Among the atoms of O, Vzz lies along 2 different directions.", "By Löwdin's projections, O's p orbital along the axis of Vzz holds 1.66 electrons, and the two across it 1.60 each on average. These counts move charge from anions to cations, so they compare only between sites with like neighbours, and to about 0.03 electron. In our tests an imbalance of under 0.2 electron followed the gradient poorly.", "The remaining notes are on the crystal's structure and ground state.", "At its size, the gap in r²SCAN is typically 20 to 40% too narrow, by our tests, and can be under half the real one."]}, "run_times": {"this_property": ["r²SCAN single point with electric field gradients (5 atoms, 400 k-points): 36 s on 4 vCPUs (Intel Xeon).", "r²SCAN single point (5 atoms, 400 k-points): 25 s on 4 vCPUs (Intel Xeon).", "Together these used 4.1 vCPU-minutes."]}}